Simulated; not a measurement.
{"property": "core-level binding energies and their shifts (XPS)", "surface": "bare RuAl(110)", "species": "Si(OEt)4 (tetraethoxysilane), after a reaction on the surface. It is split into C6H15O3Si (bonded to the surface's Al and Ru) and C2H5O (bonded to the surface's Al and Ru). Within the adsorbate 1 Si–O bond opened.", "structure_from": "r²SCAN+rVV10 in our DFT code relaxed it, after a search with a learned potential. That search was for the whole adsorbate and met this product on the way, so other products may lie lower, and the barrier to it wasn't calculated. In that functional it lies at -2.13 eV from the clean slab and the free adsorbate.", "series": ["Core levels of the products of the adsorption of the compounds SiX4 on bare RuAl(110), changing the ligands", "Core levels of the products of the adsorption of Si(OEt)4 on bare silicides and aluminides, changing the compound"], "slab": "The slab was cut from the bulk crystal, with 4 atomic layers. The lowest 2 are held at the bulk's places. Here its cell has 32 Ru, 32 Al, Si, 8 C, 4 O and 20 H in all, on 1.00 nm², which makes 1.00 of the added species per nm².", "definition": "A binding energy is the energy that takes one electron out of that atom's core shell, with the other electrons relaxed and the nuclei held, as in the main line of an X-ray photoelectron spectrum (XPS). It counts from the Fermi level. For a shift from a gas, the clean face's work function is added. A shift is this line less the other, so that a positive one is a higher binding energy. Its initial-state part is the change in the depth of the shell's Kohn–Sham level without a hole, and its final-state part is the rest, which is negative where the hole is better screened. Satellites, multiplets and vibrations are left out.", "method": "Plane-wave PAW DFT in VASP 6.6.1, in r²SCAN, RPBE and PBEsol, all on that one structure, with a cutoff of 450 eV, real-space projectors, Gaussian smearing of 0.15 eV, a Γ-centred 3×3 mesh, and the Coulomb kernel cut off across the vacuum. The PAW files are Ru, Al_GW, Si_GW, C, O and H. Each energy is the difference of two self-consistent total energies, with and without the hole (ΔSCF). The hole is spherical and has no spin, and the rest of the core is frozen. The runs have no spin. The electron goes to the Fermi level. Our own classical correction, for a charge and its mirror image with the calculated dipole, takes out the repulsion of the hole's periodic images. Charges are Bader's, from critic2, and count the hole's own. They're only a rough guide to a shift, since a hole makes its atom's basin swell, and the border between two atoms of one element moves easily. So a species' gain of Bader electrons overstates what the hole draws from the slab, most of all where its atom is bonded to the surface. A bond here is a distance within about 0.4 Å of the sum of two covalent radii. For H that is 0.3 Å, so a line's fragment may be named without an H that bridges to the surface.", "scale": "The calculation gives only differences, so each functional is made to match one measured line of each element, which no shift depends on: Si 2p3/2 at 107.1 eV in SiH4 gas (our estimate from the 107.3 eV that Ozaki et al., 2016 give for Si 2p, which we take for the doublet's centre); O 1s at 539.9 eV in H2O gas (as given by Ozaki et al., 2016); C 1s at 290.84 eV in CH4 gas (as given by Wang and Chong, 2025); Ru 3d5/2 at 280 eV from the Fermi level in ruthenium (as given by the X-Ray Data Booklet); Al 2p3/2 at 72.7 eV from the Fermi level in aluminium (as given by Preobrajenski et al., 2021).", "known_errors": "Our lab check was on faces of metals, clean and with atoms or small molecules. r²SCAN missed 19 measured shifts of the substrate's own top atoms by 0.07 eV on average, or 20% of their mean size (RPBE by 0.06 eV and PBEsol by 0.06 eV), and by 0.1 at most, and had the right sign in 15 of the 15 of 0.2 eV or more. It missed 34 binding energies by 0.20 eV on average, or 0.05% (RPBE by 0.26 eV and PBEsol by 0.27 eV), and by 0.7 at most. In a change of those from one species or surface to another it missed by 0.29 eV, or 23% of the changes' mean size. That met our own marks. It had no case like this one, with such a species on this sort of substrate, so these values' errors may be larger. The scale of Ru and Al is set in a metallic crystal, and carries over to other materials less well. On such scales r²SCAN's binding energies of gases were off from measurements by -0.1 to +0.1 eV for Sn, -1.2 to -0.3 eV for Ti, -1.1 to -0.3 eV for Cr, +0.3 to +0.4 eV for Fe and +0.2 to +0.9 eV for Co (at most 0.3%), and no other element was tested. A distance between such a line and another element's has that error too, and shifts between like compounds should be surer. On the molecules by which we chose the PAW files, r²SCAN's shifts differed on average from those of all-electron PySCF, whose whole core relaxes, by 0.18 eV for Si (7%; 6 molecules; 0.11 eV in the final-state part alone), 0.03 eV for O (2%; 8 molecules; 0.05 eV in the final-state part alone), 0.05 eV for C (1%; 10 molecules; 0.03 eV in the final-state part alone), 0.34 eV for Ru (5%; 3 molecules; 0.07 eV in the final-state part alone) and 0.15 eV for Al (6%; 6 molecules; 0.09 eV in the final-state part alone). In tests on Al, Cu or Ru, a line moved by 0.02 eV on average and 0.07 at most with the holes twice as far apart, at the same coverage (6 holes, in PBEsol); by 0.01 eV on average and 0.02 at most with a finer k-mesh (6 holes, in PBEsol); by 0.04 eV on average and 0.14 at most with a cutoff of 600 eV and exact projectors (6 holes, in r²SCAN). At the top of a tall species the holes' distance moved one by 0.11 eV. No thicker slab of a metal was tested. No shift of a surface species from a free molecule was checked against measurements, and such a one also has the error of the face's vacuum level. The lines are for this coverage, and include the field of the species in the other cells. In three PBEsol tests outside metals, a quarter of the coverage moved a line by 0.14 to 0.37 eV, or 14 to 27% of the species' change to the vacuum level. A line also depends on its structure: bonds 0.02 Å shorter moved one molecule's Hf 4f by 0.22 eV.", "not_calculated": "The lines of 2 further sorts of atom in or beside the species.", "substrate": {"about": "Its own lines are of a hole in a supercell of 128 atoms of the bulk crystal, at the slab's calculated lattice. The scales' crystals have lattices of their own, so even a pure metal's line can differ a little from the one that sets its scale.", "binding_energy_eV": {"Ru 3d5/2": {"r²SCAN": 278.67, "RPBE": 278.71, "PBEsol": 278.68}, "Al 2p3/2": {"r²SCAN": 71.62, "RPBE": 71.71, "PBEsol": 71.67}}, "clean_face's_work_function_eV": {"r²SCAN": 4.75, "RPBE": 4.58, "PBEsol": 4.8}, "work_function_with_the_species_in_r²SCAN_eV": 3.3}, "lines": [{"line": "Si 2p3/2", "atom": "Si1", "which_is": "Si in C6H15O3Si, bonded to 3 O, and to Ru of the surface", "atoms_like_it_with_itself": 1, "bond_lengths_ang": {"O": [1.66, 1.7, 1.72], "surface Ru": [2.35]}, "height_over_the_clean_face's_outermost_heavy_atom_ang": 2.1, "binding_energy_eV": {"r²SCAN": 101.33, "RPBE": 101.29, "PBEsol": 101.28}, "shifts": [{"from": "free Si(OEt)4's Si bonded to 4 O", "eV": {"r²SCAN": -1.42, "RPBE": -1.44, "PBEsol": -1.28}, "initial-state_part_in_r²SCAN_eV": 1.41, "final-state_part_in_r²SCAN_eV": -2.83}], "in_r²SCAN": {"bader_charge_without_and_with_the_hole_e": [2.32, 2.0], "species'_gain_of_bader_electrons_with_the_hole": 1.08, "correction_for_the_hole's_images_already_included_eV": -0.01}}, {"line": "O 1s", "atom": "O2", "which_is": "O in C2H5O, bonded to C, and to Al and Ru of the surface", "atoms_like_it_with_itself": 1, "bond_lengths_ang": {"C": [1.43], "surface Al": [1.83], "surface Ru": [2.28]}, "height_over_the_clean_face's_outermost_heavy_atom_ang": 1.6, "binding_energy_eV": {"r²SCAN": 531.16, "RPBE": 531.15, "PBEsol": 531.33}, "shifts": [{"from": "free Si(OEt)4's O bonded to C and Si", "eV": {"r²SCAN": -1.65, "RPBE": -1.7, "PBEsol": -1.54}, "initial-state_part_in_r²SCAN_eV": 1.5, "final-state_part_in_r²SCAN_eV": -3.15}], "in_r²SCAN": {"bader_charge_without_and_with_the_hole_e": [-1.3, -0.81], "species'_gain_of_bader_electrons_with_the_hole": 0.5, "correction_for_the_hole's_images_already_included_eV": -0.01}}, {"line": "C 1s", "atom": "C3", "which_is": "C in C2H5O, bonded to 2 H, O and C", "atoms_like_it_with_itself": 1, "bond_lengths_ang": {"H": [1.09, 1.13], "O": [1.43], "C": [1.51]}, "height_over_the_clean_face's_outermost_heavy_atom_ang": 2.5, "binding_energy_eV": {"r²SCAN": 285.96, "RPBE": 285.9, "PBEsol": 285.92}, "shifts": [{"from": "free Si(OEt)4's C bonded to 2 H, O and C", "eV": {"r²SCAN": -1.29, "RPBE": -1.4, "PBEsol": -1.27}, "initial-state_part_in_r²SCAN_eV": 1.41, "final-state_part_in_r²SCAN_eV": -2.7}], "in_r²SCAN": {"bader_charge_without_and_with_the_hole_e": [0.52, -0.59], "species'_gain_of_bader_electrons_with_the_hole": 0.53, "correction_for_the_hole's_images_already_included_eV": -0.02}}, {"line": "O 1s", "atom": "O4", "which_is": "O in C6H15O3Si, bonded to C and Si, and to Al of the surface", "atoms_like_it_with_itself": 1, "bond_lengths_ang": {"C": [1.44], "Si": [1.72], "surface Al": [2.02]}, "height_over_the_clean_face's_outermost_heavy_atom_ang": 2.1, "binding_energy_eV": {"r²SCAN": 532.36, "RPBE": 532.29, "PBEsol": 532.43}, "shifts": [{"from": "free Si(OEt)4's O bonded to C and Si", "eV": {"r²SCAN": -0.45, "RPBE": -0.56, "PBEsol": -0.43}, "initial-state_part_in_r²SCAN_eV": 2.04, "final-state_part_in_r²SCAN_eV": -2.49}], "in_r²SCAN": {"bader_charge_without_and_with_the_hole_e": [-1.47, -0.88], "species'_gain_of_bader_electrons_with_the_hole": 0.57, "correction_for_the_hole's_images_already_included_eV": -0.02}}, {"line": "O 1s", "atom": "O5", "which_is": "O in C6H15O3Si, bonded to C and Si, and to Ru of the surface", "atoms_like_it_with_itself": 1, "bond_lengths_ang": {"C": [1.43], "Si": [1.7], "surface Ru": [2.23]}, "height_over_the_clean_face's_outermost_heavy_atom_ang": 2.3, "binding_energy_eV": {"r²SCAN": 532.2, "RPBE": 532.16, "PBEsol": 532.32}, "shifts": [{"from": "free Si(OEt)4's O bonded to C and Si", "eV": {"r²SCAN": -0.61, "RPBE": -0.7, "PBEsol": -0.55}, "initial-state_part_in_r²SCAN_eV": 1.99, "final-state_part_in_r²SCAN_eV": -2.6}], "in_r²SCAN": {"bader_charge_without_and_with_the_hole_e": [-1.35, -0.82], "species'_gain_of_bader_electrons_with_the_hole": 0.61, "correction_for_the_hole's_images_already_included_eV": -0.03}}, {"line": "O 1s", "atom": "O6", "which_is": "O in C6H15O3Si, bonded to C and Si", "atoms_like_it_with_itself": 1, "bond_lengths_ang": {"C": [1.43], "Si": [1.66]}, "height_over_the_clean_face's_outermost_heavy_atom_ang": 3.5, "doubt": "With a hole in every cell the work function is under 2 eV, so the species probably draws too many electrons. In one such test, putting the holes twice as far apart cut those by 30%, and the line by 0.11 eV.", "binding_energy_eV": {"r²SCAN": 532.11, "RPBE": 532.05, "PBEsol": 532.16}, "shifts": [{"from": "free Si(OEt)4's O bonded to C and Si", "eV": {"r²SCAN": -0.71, "RPBE": -0.8, "PBEsol": -0.7}, "initial-state_part_in_r²SCAN_eV": 1.29, "final-state_part_in_r²SCAN_eV": -2.0}], "in_r²SCAN": {"bader_charge_without_and_with_the_hole_e": [-1.38, -0.8], "species'_gain_of_bader_electrons_with_the_hole": 0.69, "correction_for_the_hole's_images_already_included_eV": -0.09}}, {"line": "C 1s", "atom": "C7", "which_is": "C in C6H15O3Si, bonded to 3 H and C", "atoms_like_it_with_itself": 3, "bond_lengths_ang": {"H": [1.09, 1.09, 1.11], "C": [1.51]}, "height_over_the_clean_face's_outermost_heavy_atom_ang": 3.3, "binding_energy_eV": {"r²SCAN": 284.97, "RPBE": 284.94, "PBEsol": 284.87}, "shifts": [{"from": "free Si(OEt)4's C bonded to 3 H and C", "eV": {"r²SCAN": -0.72, "RPBE": -0.85, "PBEsol": -0.77}, "initial-state_part_in_r²SCAN_eV": 1.53, "final-state_part_in_r²SCAN_eV": -2.25}], "in_r²SCAN": {"bader_charge_without_and_with_the_hole_e": [0.02, -1.1], "species'_gain_of_bader_electrons_with_the_hole": 0.5, "range_of_the_like_atoms'_initial-state_shifts_from_this_one_eV": [-0.25, 0.11], "correction_for_the_hole's_images_already_included_eV": -0.06}}, {"line": "C 1s", "atom": "C8", "which_is": "C in C6H15O3Si, bonded to 2 H, O and C", "atoms_like_it_with_itself": 3, "bond_lengths_ang": {"H": [1.1, 1.1], "O": [1.43], "C": [1.51]}, "height_over_the_clean_face's_outermost_heavy_atom_ang": 3.2, "binding_energy_eV": {"r²SCAN": 286.67, "RPBE": 286.59, "PBEsol": 286.59}, "shifts": [{"from": "free Si(OEt)4's C bonded to 2 H, O and C", "eV": {"r²SCAN": -0.58, "RPBE": -0.71, "PBEsol": -0.61}, "initial-state_part_in_r²SCAN_eV": 1.55, "final-state_part_in_r²SCAN_eV": -2.13}], "in_r²SCAN": {"bader_charge_without_and_with_the_hole_e": [0.52, -0.61], "species'_gain_of_bader_electrons_with_the_hole": 0.58, "range_of_the_like_atoms'_initial-state_shifts_from_this_one_eV": [-0.19, 0.01], "correction_for_the_hole's_images_already_included_eV": -0.05}}, {"line": "Ru 3d5/2", "atom": "Ru9", "which_is": "surface Ru bonded to 6 Al and 4 Ru, and to O and Si of the species", "atoms_like_it_with_itself": 1, "bond_lengths_ang": {"Al": [2.53, 2.55, 2.69, 2.71, 2.71, 2.74], "Ru": [2.88, 3.06, 3.08, 3.09], "species O": [2.28], "species Si": [2.35]}, "height_over_the_clean_face's_outermost_heavy_atom_ang": 0.2, "binding_energy_eV": {"r²SCAN": 279.01, "RPBE": 279.02, "PBEsol": 278.99}, "shifts": [{"from": "the substrate's own line", "eV": {"r²SCAN": 0.34, "RPBE": 0.31, "PBEsol": 0.31}, "initial-state_part_in_r²SCAN_eV": 0.36, "final-state_part_in_r²SCAN_eV": -0.02}], "in_r²SCAN": {"bader_charge_without_and_with_the_hole_e": [-1.49, -1.41], "correction_for_the_hole's_images_already_included_eV": 0.0}}, {"line": "Al 2p3/2", "atom": "Al10", "which_is": "surface Al bonded to 6 Ru and 3 Al, and to O of the species", "atoms_like_it_with_itself": 1, "bond_lengths_ang": {"Ru": [2.52, 2.56, 2.56, 2.6, 2.73, 2.74], "Al": [2.92, 2.96, 3.02], "species O": [1.83]}, "height_over_the_clean_face's_outermost_heavy_atom_ang": 0.1, "binding_energy_eV": {"r²SCAN": 72.17, "RPBE": 72.25, "PBEsol": 72.21}, "shifts": [{"from": "the substrate's own line", "eV": {"r²SCAN": 0.55, "RPBE": 0.54, "PBEsol": 0.54}, "initial-state_part_in_r²SCAN_eV": 0.54, "final-state_part_in_r²SCAN_eV": 0.01}], "in_r²SCAN": {"bader_charge_without_and_with_the_hole_e": [1.98, 0.8], "correction_for_the_hole's_images_already_included_eV": 0.0}}, {"line": "Ru 3d5/2", "atom": "Ru11", "which_is": "surface Ru bonded to H, 6 Al and 4 Ru", "atoms_like_it_with_itself": 1, "bond_lengths_ang": {"H": [2.03], "Al": [2.49, 2.53, 2.57, 2.57, 2.62, 2.73], "Ru": [2.88, 2.91, 2.99, 3.06]}, "height_over_the_clean_face's_outermost_heavy_atom_ang": 0.0, "binding_energy_eV": {"r²SCAN": 278.43, "RPBE": 278.48, "PBEsol": 278.48}, "shifts": [{"from": "the substrate's own line", "eV": {"r²SCAN": -0.24, "RPBE": -0.23, "PBEsol": -0.2}, "initial-state_part_in_r²SCAN_eV": -0.14, "final-state_part_in_r²SCAN_eV": -0.1}], "in_r²SCAN": {"bader_charge_without_and_with_the_hole_e": [-1.68, -1.52], "correction_for_the_hole's_images_already_included_eV": 0.0}}, {"line": "Ru 3d5/2", "atom": "Ru12", "which_is": "surface Ru bonded to 6 Al and 4 Ru, and to O of the species", "atoms_like_it_with_itself": 1, "bond_lengths_ang": {"Al": [2.54, 2.58, 2.59, 2.6, 2.6, 2.64], "Ru": [2.9, 2.98, 2.99, 3.08], "species O": [2.23]}, "height_over_the_clean_face's_outermost_heavy_atom_ang": 0.0, "binding_energy_eV": {"r²SCAN": 278.74, "RPBE": 278.78, "PBEsol": 278.77}, "shifts": [{"from": "the substrate's own line", "eV": {"r²SCAN": 0.08, "RPBE": 0.07, "PBEsol": 0.09}, "initial-state_part_in_r²SCAN_eV": 0.16, "final-state_part_in_r²SCAN_eV": -0.08}], "in_r²SCAN": {"bader_charge_without_and_with_the_hole_e": [-1.55, -1.42], "correction_for_the_hole's_images_already_included_eV": 0.0}}], "agreement_of_the_functionals": {"shifts_whose_sign_they_agree_on": 11, "shifts_whose_sign_they_disagree_on": 0, "other_shifts_within_0.1_eV_of_zero_in_one_or_more": 1, "their_mean_span": "0.10 eV, or 14% of the shifts' mean size"}, "clean_face's_top_atoms'_binding_energies_in_r²SCAN_eV": ["Ru bonded to 6 Al and 4 Ru, 0.0 Å deep: 278.53", "Al bonded to 6 Ru and 4 Al, 0.0 Å deep: 71.71", "Al bonded to 8 Ru and 6 Al, 2.1 Å deep: 71.68", "Ru bonded to 8 Al and 6 Ru, 2.1 Å deep: 278.81"], "structure": {"about": "In Å, with z along the outward normal. The atoms with lines are numbered, and the rest of the species and the slab's nearest atoms follow.", "cell_ang": [[11.907, 0.0, 0.0], [-5.954, 8.42, 0.0], [0.0, 0.0, 22.0]], "atoms": ["Si1 0.00 0.00 0.00", "O2 2.46 -1.07 -0.45", "C3 3.46 -0.56 0.43", "O4 -0.20 -1.71 0.02", "O5 -1.61 0.50 0.20", "O6 0.65 0.33 1.49", "C7 -0.91 -3.67 1.23", "C8 -2.51 -0.07 1.16", "Ru9 1.38 0.34 -1.87", "Al10 2.83 -1.98 -2.00", "Ru11 4.26 0.35 -2.08", "Ru12 -1.69 0.30 -2.02", "C -3.87 0.58 1.08", "H -4.37 0.34 0.12", "H -3.79 1.67 1.16", "H -4.52 0.20 1.87", "H -2.60 -1.15 0.96", "H -2.07 0.07 2.15", "C 1.86 2.32 2.20", "C 0.51 1.63 2.06", "H 1.73 3.29 2.68", "H 2.53 1.72 2.82", "H 2.31 2.48 1.22", "H 0.04 1.51 3.04", "H -0.15 2.25 1.44", "C 0.23 -2.73 0.94", "H -1.73 -3.17 1.75", "H -1.30 -4.10 0.29", "H -0.56 -4.51 1.84", "H 0.60 -2.23 1.84", "H 1.07 -3.26 0.47", "C 3.94 -1.65 1.36", "H 4.37 -2.48 0.80", "H 4.71 -1.25 2.04", "H 3.11 -2.02 1.96", "H 3.04 0.28 0.98", "H 4.36 -0.17 -0.13", "Al -0.18 -1.87 -1.99", "Ru -4.59 0.26 -2.06", "Ru 4.33 4.44 -2.07", "Al 5.79 2.31 -2.08", "Ru 4.37 -3.97 -2.07", "Al 2.82 0.28 -4.17", "Al -0.11 2.37 -2.08", "Al -3.13 2.40 -2.11", "Al 2.79 2.45 -2.07", "Ru 1.34 -1.83 -4.07", "Ru 1.30 -4.03 -2.10", "Al 5.80 0.28 -4.14", "Al -3.14 0.27 -4.15", "Al -3.13 -1.86 -2.10", "Ru 4.30 -1.82 -4.14", "Al -0.13 0.27 -4.09", "Al 5.79 -1.78 -2.08", "Ru 4.31 2.38 -4.17", "Al 2.84 -3.94 -4.16", "Ru -1.64 2.36 -4.17", "Ru -1.63 -1.81 -4.14", "Ru 1.33 2.38 -4.15"]}, "run_times": ["the ground state of a slab in VASP, in PBEsol and then RPBE and then r²SCAN (97 atoms): 1,038 s on 16 vCPUs (AMD EPYC).", "a core hole of a slab in VASP, in PBEsol and then RPBE and then r²SCAN, 12 runs (97 atoms): 920 to 1,584 s each on 16 vCPUs (AMD EPYC, Intel Xeon)."]}